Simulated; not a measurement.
{"formula": "K6NiCl8", "space_group": "Fm-3m", "property": "magnetic ordering temperature, exchange couplings and magnons", "method": {"name": "r²SCAN+U+rVV10 (U = 2.4 eV on Ni) fit to collinear orders' energies, with a classical Monte Carlo", "program": "The DFT code and UppASD 6.0.2", "known_error": "On oxides and fluorides with a U it was mostly too low, and came within a quarter of the measured ordering temperature for 7 of 9 in our first test but only 1 of 11 in a second, where it gave 0.1 to 2 times the measured one, and it was far too high for a ferromagnetic iodide."}, "notes": ["These values belong to the calculated collinear order, which may well not be the real one, and another order would have others.", "The couplings are from the energies of collinear orders, with the relaxed crystal held. 4 runs were made, in cells of up to 30 atoms. The k-meshes have 16 to 18 points.", "The model leaves out anisotropy, which can hold a collinear order against a small gain.", "The Curie–Weiss temperature is much rougher than an ordering temperature, and can have the wrong sign where couplings compete.", "A coupling's neighbours are the number of such pairs that an atom of its first site has, on average.", "With the same couplings, quantum spins S would have mean-field and Curie–Weiss temperatures (S + 1)/S times as large as these classical ones.", "With a U the couplings and magnons may still be too strong. Classical spins order too low, which can hide that in the temperature.", "The remaining notes are on the crystal's structure and ground state.", "In our tests on five chlorides and bromides, the gap in r²SCAN with a U was up to 1.5 eV too narrow.", "r²SCAN+U+rVV10 can choose the wrong magnetic order, or give one to a crystal that really has none."], "caution": "Some of these results are doubtful; see the notes after them.", "structure": {"cell": {"a": 12.231}, "sites": [["K", "24d", 0, 0.25, 0.25], ["Ni", "4a", 0, 0, 0], ["Cl", "8c", 0.25, 0.25, 0.25], ["Cl", "24e", 0.2024, 0, 0]], "relaxed_in": "r²SCAN+U+rVV10 (U = 2.4 eV on Ni)", "starting_structure": "a calculated one, made by putting other elements into a structure from the Materials Project or the Crystallography Open Database and relaxing it with the learned potential PET-OMat"}, "values": {"curie_temperature_K": null, "mean_field_temperature_K": null, "curie_weiss_temperature_K": -0.83, "model_keeps_the_order": false, "magnon_bandwidth_meV": null, "mean_spins_with_what_they_induce_μB": {"Ni": 2.0}, "chief_couplings": [{"pair": "Ni–Ni", "distance_Å": 8.65, "neighbours": 12, "J_meV": -0.02}]}, "ground_state": {"method": "r²SCAN+U+rVV10", "program": "dft", "energy_above_hull_meV_per_atom": 32, "magnetic_order": "ferromagnetic", "kind_of_order_is_decided_in_this_method": false}, "notes_on_the_results": {"notes": ["They are fitted to E = −Σ J e·e over pairs of unit vectors, so a positive J favours parallel spins. There is 1 coupling, out to 8.6 Å, which takes in those of longer bonds. The fit misses the energies by 0.00 meV per spin, where those energies span 0.14 meV per spin. One of the orders lies 0.14 meV per spin below the calculated order.", "All of one atom's couplings add up to: Ni −0.22 meV.", "Cooled in UppASD, the model ends in a spiral or canted state, 0.14 meV per spin below this order. In that state the Ni–Ni pairs at 8.65 Å that are parallel in this order have a mean cosine of −0.33.", "In a classical Monte Carlo (UppASD) the cooled state orders at 0.10 K, against 0.28 K in mean field. Since that state isn't the collinear order that was calculated, neither of its temperatures is given as a value. In one direction its order has next to no stiffness, since its layers or chains are hardly coupled or since couplings cancel, and a lone layer or chain of such spins never quite orders. So the Monte Carlo's figure is only an estimate: the temperature at which the order spreads across the finite sample that was simulated, or across one of its layers. Whether and where the real crystal orders would depend on its anisotropy and on quantum fluctuations, which are left out.", "The remaining notes are on the crystal's structure and ground state.", "The magnetic order is undecided, since the lowest states are too close to rank with confidence. The spins lie 8.6 Å or more apart and hardly couple, so they would be paramagnetic at all but the lowest temperatures."]}, "run_times": {"this_property": ["r²SCAN+U+rVV10 single point, 4 runs (30 atoms, spin-polarised): from 11 s (16 k-points) to 31 s (18 k-points) on 16 vCPUs (Intel Xeon), summing to 75 s.", "UppASD, classical Heisenberg Monte Carlo temperature scan with the model's ground state (1 spin and 6 couplings per cell, supercells of some thousands of spins): 30 s on 16 vCPUs (AMD EPYC).", "Together these used 28 vCPU-minutes."]}}